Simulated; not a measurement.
{"formula": "In2AlAs3", "space_group": "I-4m2", "property": "point defect", "of": {"defect": "As on Al's site"}, "method": {"name": "r²SCAN+rVV10 supercell at one k-point, searched from several starting structures in PBEsol, corrected for its size, and set against HSE06's band edges", "program": "VASP 6.6.1, with our DFT code for the band edges and the permittivity, and pydefect 0.10.1 for the correction"}, "notes": ["Charges from +2 to −4 were calculated, in a supercell of 54 atoms whose images lie 12.6 Å apart. There, at one mean-value k-point, away from Γ, VASP relaxed 26 defect structures with PBEsol, and then, with r²SCAN+rVV10, the best at each charge that the defect held. A relaxation stops, often at its first step in the second functional, once it is predicted to gain under 4 meV more in the first or 8 meV in the second, and that gain is counted. One that runs out of steps may have up to 50 meV left. The size correction (after Kumagai and Oba) uses a static permittivity of 12.9 to 13.2 by axis."], "caution": "Some of these results are doubtful; see the notes after them.", "structure": {"cell": {"a": 4.196, "c": 17.837}, "sites": [["In", "4e", 0, 0, 0.3374], ["Al", "2a", 0, 0, 0], ["As", "2c", 0, 0.5, 0.25], ["As", "4f", 0, 0.5, 0.5742]], "relaxed_in": "r²SCAN+rVV10", "starting_structure": "a calculated one, made by putting other elements into a structure from the Materials Project or the Crystallography Open Database and relaxing it with the learned potential PET-OMat"}, "values": {"host_band_gap_eV": 1.12, "stable_charges": [2, 1, 0], "transition_levels": [{"charges": "+2/+1", "above_valence_band_eV": 0.1, "below_conduction_band_eV": 1.02}, {"charges": "+1/0", "above_valence_band_eV": 0.52, "below_conduction_band_eV": 0.6}], "formation_energy_with_fermi_level_at_valence_band_top_eV": {"+2": 0.6, "+1": 0.7, "0": 1.22, "-1": 2.8}, "formation_energy_with_fermi_level_in_mid_gap_eV": 1.22, "growth_for_these_energies": {"favours_the_defect": "most", "chemical_potentials_from_elements_at_0_K_eV": {"As": 0.0, "Al": -1.22}, "in_equilibrium_with": ["the phases into which the crystal would decompose, in its place", "elemental As", "solid InAs from the Materials Project", "solid InAlAs₂ from Alexandria"]}, "opposite_growth": {"chemical_potentials_from_elements_at_0_K_eV": {"As": -0.72, "Al": -0.5}, "in_equilibrium_with": ["the phases into which the crystal would decompose, in its place", "elemental In", "solid InAs from the Materials Project", "solid InAlAs₂ from Alexandria"], "adds_to_formation_energy_eV": 1.44}, "unpaired_electrons": {"+2": 0, "+1": 1, "0": 0}, "capture_of_a_carrier": {"charge_before": 1, "captures": "electron", "zero_phonon_line_eV": 0.6, "relaxation_energy_eV": 0.18, "mean_phonon_energy_meV": 27, "huang_rhys_factor": 6.6, "classical_barrier_to_nonradiative_capture_eV": 0.25, "emission_peak_if_radiative_eV": 0.42, "emission_width_at_300_K_eV": 0.24}}, "ground_state": {"method": "r²SCAN+rVV10", "program": "our DFT code", "energy_above_hull_meV_per_atom": 13, "magnetic_order": "none"}, "notes_on_the_results": {"notes": ["Aligned by the mean electrostatic potential, HSE06's valence-band top lies 0.17 eV below r²SCAN+rVV10's, and its conduction-band bottom 0.12 eV above r²SCAN+rVV10's, whose gap is 0.83 eV with the supercell's settings. Unless it is said below, a deep level stays put while those edges move, so its depth changes by that edge's shift.", "No negative state was found to be stable in the gap (though the crossing (0/−1) lies only 0.46 eV inside the conduction band).", "At a charge of +2, it has 4 As at 2.51 Å, where Al had 4 As at 2.48 Å. At a charge of +1, with one unpaired electron and 78% of the atoms' spin on five As, it has 4 As at 2.53 to 2.58 Å, where Al had 4 As at 2.48 Å. At a charge of 0, it has 4 As at 2.55 to 2.64 Å, where Al had 4 As at 2.48 Å.", "These energies put the crystal 13 meV per atom above its competing phases of other formulas, which is within the functional's error, so it is taken as level with them, which narrows the chemical potentials' range or fixes them.", "At a charge of +1 the defect can capture an electron from the conduction-band bottom, which frees 0.60 eV. The atoms then move, by 3.0 amu^½ Å in mass-weighted distance, and give 0.18 eV to phonons, so the emission peaks at 0.42 eV. Of that relaxation, 0.03 eV is the correction for the cell's size, mostly for the ions' polarisation beyond it. The motion and its forces are only those within the cell. By the forces that set off that motion, the phonons' mean energy is 27 meV, and so the Huang–Rhys factor is 6.6. That makes the band 0.16 eV wide at half its height in the cold, and 0.24 eV at 300 K. The two states' parabolas cross 0.25 eV up, which is the classical barrier to capture without light. Any error in HSE06's gap passes into these energies. Stiff modes rule the phonons' mean energy, so the Huang–Rhys factor is a lower bound. In our tests in GaN, this method's emission peaks were 0.15 to 0.9 eV too low.", "That near the valence-band top, and at so high a charge, (+2/+1) may not lie in the gap at all, given the error of the correction for the cell's size.", "With the Fermi level at the valence-band top, the formation energy is 4.62 eV at a charge of −2, 6.56 eV at −3 and 8.47 eV at −4. By these runs those charges are never stable, and in a larger cell the defect may not keep them.", "The level (+2/+1) lies inside r²SCAN's own valence band, and would leave the gap if it moved with that edge to HSE06's. Only the nearest neighbours are listed, so longer bonds may be left out.", "The remaining notes are on the crystal's structure and ground state.", "At its size, the gap in r²SCAN+rVV10 is typically 20 to 40% too narrow, by our tests, and can be under half the real one."], "on_the_method": {"known_error": "This sort of defect wasn't checked systematically, but donors' levels deeper than 0.1 eV were 0.4 eV from measured ones on average, and anion vacancies' 0.6 eV; formation energies were 0.5 eV off for Schottky and Frenkel pairs, nearly all in halides, and a like calculation of neutral oxygen vacancies was 0.8 eV off."}}, "run_times": {"this_property": ["Our DFT code, r²SCAN single point, 2 runs (6 atoms): 9 s (243 k-points) and 10 s (64 k-points) on 4 vCPUs (AMD EPYC).", "Our DFT code, r²SCAN single point with band energies, 2 runs (6 atoms, 144 k-points): 7 s (bands at 3 k-points) and 16 s (bands at 87 k-points) on 4 vCPUs (AMD EPYC).", "Our DFT code, HSE06 single point (6 atoms, 147 k-points): 22 s on 16 vCPUs (AMD EPYC 9R45).", "Our DFT code, r²SCAN single point with band energies (6 atoms, 147 k-points, bands at 4 k-points): 6 s on 4 vCPUs (AMD EPYC 9R45).", "Our DFT code, r²SCAN DFPT Γ-point phonons, permittivity and Born charges with their ground state (6 atoms, 144 k-points, 576-point k-mesh for the density and further k-points of its own for the field's response): 3.1 min on 4 vCPUs (Intel Xeon 6975P-C).", "pydefect, finite-size charge corrections, 30 runs: 2 to 4 s each on 4 vCPUs, summing to 77 s.", "Its runs, timed or not, include those on the perfect crystal, and any on an element, but not those behind its hull of competing phases."]}}